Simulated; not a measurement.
{"formula": "ZnScInF6", "space_group": "P312", "property": "orbital make-up of the electronic states", "method": {"name": "r²SCAN, with Löwdin's projections of the states", "program": "our DFT code", "known_error": "In our tests on 61 crystals, our DFT code and VASP agreed within 0.05 eV on a centre and 1 point on a share nine times in ten, but another choice of orbitals often changes a share by 10 to 60% of itself, and typically moves a centre by 0.1 eV, or by 0.3 for an early metal's d and 0.7 for a metal's p."}, "notes": ["Our DFT code projects the states on free atoms' orbitals, made orthogonal by Löwdin's method, and our own script averages over energy, so counts and shares are approximate.", "A shell's centre is the mean energy of the middle 80% of its filled states, over all its element's atoms, and its marks are the means around their 10% and 90% points. Its count includes its share of the bonds, so a formally empty shell has one too.", "What a shell has below the lowest energy that is counted, as in the 2s bands of N, O and F, is left out, so its count can be short.", "In our tests against measurement (in arXiv:1505.05245 and arXiv:2007.11150), r²SCAN put the d states of Zn and Cd 1.6 to 3.2 eV too high.", "Energies are from the valence-band top, and states are counted down to −12 eV, or −17 for Zn 3d and In 5s. A shell may have gaps between its marks, so its centre is a mean and needn't be a level. Weight in a distant band can pull a mark far out, and the centre too.", "The shares of the highest filled and the lowest empty state are means over any states that are degenerate with them. Those within 0.3 eV can differ, since a flatter band nearby can outweigh that state.", "The rest of the states lies in shells that aren't named, such as most elements' outer s, or in no orbital, as between the atoms. At the lowest empty state it is so large that the named shells are a poor description. Most metals' empty p shells aren't projected on, so their neighbours' counts and shares take in part of that weight.", "The d shell of Sc is wide enough to take in part of the neighbours' states, so its weight in the filled states can be too high.", "These states are calculated without spin–orbit coupling, which would split In 5p.", "The remaining notes are on the crystal's structure and ground state.", "The gap of a halide in r²SCAN is typically 25 to 35% too narrow, by our tests."], "values": {"filled_shells": {"Zn 3d": {"electrons_per_atom": 10.0, "centre_eV": -4.66, "lower_mark_eV": -6.0, "upper_mark_eV": -2.5}, "Sc 3d": {"electrons_per_atom": 1.0, "centre_eV": -4.84, "lower_mark_eV": -6.0, "upper_mark_eV": -3.5}, "In 5s": {"electrons_per_atom": 1.9, "centre_eV": -0.8, "lower_mark_eV": -4.7, "upper_mark_eV": -0.1}, "In 5p": {"electrons_per_atom": 0.3, "centre_eV": -4.33, "lower_mark_eV": -5.8, "upper_mark_eV": -2.9}, "F 2p": {"electrons_per_atom": 5.6, "centre_eV": -4.23, "lower_mark_eV": -5.8, "upper_mark_eV": -3.0}}, "shares_within_0.3_eV_of_the_valence_band_top_percent": {"In 5s": 75, "F 2p": 20, "Sc 3d": 1, "Zn 3d": 1, "the rest": 2}, "shares_within_0.3_eV_of_the_conduction_band_bottom_percent": {"In 5p": 39, "Sc 3d": 24, "F 2p": 2, "In 5s": 1, "the rest": 34}, "shares_of_the_highest_filled_state_percent": {"In 5s": 72, "F 2p": 24, "Zn 3d": 2, "Sc 3d": 2, "the rest": 1}, "shares_of_the_lowest_empty_state_percent": {"In 5p": 41, "Sc 3d": 13, "F 2p": 1, "the rest": 44}}, "structure": {"cell": {"a": 5.464, "c": 5.86}, "sites": [["Zn", "1a", 0, 0, 0], ["Sc", "1c", "1/3", "2/3", 0], ["In", "1f", "2/3", "1/3", 0.5], ["F", "6l", 0.0497, 0.3352, 0.811]], "relaxed_in": "r²SCAN", "starting_structure": "a calculated one from the Alexandria database"}, "ground_state": {"method": "r²SCAN", "program": "our DFT code", "energy_above_hull_meV_per_atom": 67, "magnetic_order": "none"}, "run_times": {"this_property": ["Our DFT code, r²SCAN single point with density of states (9 atoms, 180 k-points, 1,440-point k-mesh for the density of states): 16 s on 16 vCPUs (AMD EPYC)."]}}